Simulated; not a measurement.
{"formula": "CsKMnI4", "space_group": "P2_1/m", "property": "orbital make-up of the electronic states", "method": {"name": "r²SCAN+U+rVV10 (U = 1.7 eV on Mn), with Löwdin's projections of the states", "program": "our DFT code", "known_error": "In our tests on eleven compounds of Cr to Ni, VASP's U, which acts on other orbitals than our DFT code's, gave the d states 1 to 9 points more of the valence edge, in one made the lowest empty state another band's, and moved the d states' centre up by up to 0.4 eV and the anion's p down by up to 0.6 in the five where those were compared, while another choice of orbitals often changes a share by 10 to 60% of itself."}, "notes": ["Our DFT code projects the states on free atoms' orbitals, made orthogonal by Löwdin's method, and our own script averages over energy, so counts and shares are approximate.", "A shell's centre is the mean energy of the middle 80% of its filled states, over all its element's atoms, and its marks are the means around their 10% and 90% points. Its count includes its share of the bonds, so a formally empty shell has one too.", "Energies are from the valence-band top, and states are counted down to −12 eV, or −17 for Cs 5p, K 3p and I 5p. A shell may have gaps between its marks, so its centre is a mean and needn't be a level. Weight in a distant band can pull a mark far out, and the centre too.", "The U lowers the filled states of the shell that it acts on and raises the empty ones, so these figures depend on its size.", "The shares of the highest filled and the lowest empty state are means over any states that are degenerate with them. Those within 0.3 eV can differ, since a flatter band nearby can outweigh that state.", "The rest of the states lies in shells that aren't named, such as most elements' outer s, or in no orbital, as between the atoms. Most metals' empty p shells aren't projected on, so their neighbours' counts and shares take in part of that weight.", "The empty d shell of Cs isn't projected on, so the other atoms' shares take in part of that weight.", "These states are calculated without spin–orbit coupling, which would split Cs 5p and I 5p.", "The remaining notes are on the crystal's structure and ground state.", "In our tests on five chlorides and bromides, the gap in r²SCAN with a U was up to 1.5 eV too narrow.", "With spin–orbit coupling a gap in r²SCAN+U+rVV10 is usually too narrow, so it needn't be nearer the real one than the gap without.", "r²SCAN+U+rVV10 can choose the wrong magnetic order, or give one to a crystal that really has none."], "caution": "The crystal's structure or ground state is in some doubt; see the notes after the results.", "structure": {"cell": {"a": 7.731, "b": 8.147, "c": 10.423, "beta": 109.5}, "sites": [["Cs", "2e", 0.2424, 0.25, 0.4327], ["K", "2e", 0.2784, 0.25, 0.9488], ["Mn", "2e", 0.7095, 0.25, 0.809], ["I", "2e", 0.8989, 0.25, 0.6325], ["I", "2e", 0.9136, 0.25, 0.075], ["I", "4f", 0.4756, 0.5087, 0.7577]], "relaxed_in": "r²SCAN+U+rVV10 (U = 1.7 eV on Mn)", "starting_structure": "a calculated one from the Alexandria database"}, "values": {"filled_shells": {"Cs 5p": {"electrons_per_atom": 6.0, "centre_eV": -7.48, "lower_mark_eV": -7.5, "upper_mark_eV": -7.4}, "K 3p": {"electrons_per_atom": 6.0, "centre_eV": -12.9, "lower_mark_eV": -12.9, "upper_mark_eV": -12.9}, "Mn 3d": {"electrons_per_atom": 5.3, "centre_eV": -3.46, "lower_mark_eV": -3.8, "upper_mark_eV": -1.1}, "I 5p": {"electrons_per_atom": 5.6, "centre_eV": -1.25, "lower_mark_eV": -2.6, "upper_mark_eV": -0.5}}, "shares_within_0.3_eV_of_the_valence_band_top_percent": {"I 5p": 89, "Mn 3d": 9, "the rest": 2}, "shares_within_0.3_eV_of_the_conduction_band_bottom_percent": {"Mn 3d": 82, "I 5p": 5, "the rest": 13}, "shares_of_the_highest_filled_state_percent": {"I 5p": 90, "Mn 3d": 9, "the rest": 1}, "shares_of_the_lowest_empty_state_percent": {"Mn 3d": 75, "I 5p": 5, "the rest": 19}}, "ground_state": {"method": "r²SCAN+U+rVV10", "program": "our DFT code", "energy_above_hull_meV_per_atom": 20, "magnetic_order": "antiferromagnetic"}, "notes_on_the_results": {"notes": ["The highest energy at which Cs 5p holds most of the states is −7.42 eV, and the next band begins 3.60 eV above that. The highest energy at which K 3p holds most of the states is −12.82 eV, and the next band begins 1.00 eV above that.", "The remaining notes are on the crystal's structure and ground state.", "The ground state's band edges weren't searched for again with spin–orbit coupling, so its gap with that may be too wide."]}, "run_times": {"this_property": ["Our DFT code, r²SCAN+U+rVV10 single point with density of states (28 atoms, 3×3×3 k-mesh, 150-point k-mesh for the density of states, spin-polarised): 6.8 min on 16 vCPUs (Intel Xeon)."]}}